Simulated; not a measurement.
{"formula": "BaCoN3", "space_group": "C2/m", "property": "lattice thermal conductivity", "of": {"temperature_K": 300}, "method": {"name": "the phonons' Boltzmann equation with three-phonon, four-phonon and isotope scattering but none by spins, and wave-like tunnelling between branches, on forces from r²SCAN", "program": "The DFT code, and phono3py 4.13, with our own scripts for the force constants, the four-phonon rates and the isotopes' scattering", "known_error": "In our test of r²SCAN near 300 K on 44 crystals that are bonded in three dimensions, it lay typically 13% above single crystals' measured values and 50% above polycrystals', and one in ten was off by a factor of 2. None of those was a metal or a magnet, or held hydrogen. Our first tests had four-phonon rates from the quartic constants alone. With this record's method, on r²SCAN's or r²SCAN+rVV10's forces from the DFT code, 68 crystals' conductivities near 300 K lay a median of 12% above their measured values, and missed them by a factor of 1.3 on average. Most of those have no molecular ion."}, "notes": ["The crystal is taken as perfectly ordered, and any mixing of its elements on one kind of site, as in a solid solution, would usually lower the conductivity, and greatly if their masses differ widely.", "The conductivity is a mean over directions, for the perfect lattice as it is at 0 K, whether or not that survives to this temperature.", "The force constants were fitted to the forces in 68 randomly displaced supercells, with Born charges found by perturbation theory with PBEsol+U, on the crystal as relaxed in that, with a U of 3.32 eV on Co.", "The strongest bonds set the cubic forces' share, which says little of a loosely held atom.", "The carriers' medians are weighted by the heat that each mode carries, and that of the free path needn't be the product of the other two. These medians follow whichever modes still carry the heat, so more scattering can raise them.", "Branches are counted from the lowest at each wavevector.", "The phonons' mesh has 910 wavevectors, and a listed mode's share of the heat is that of all its equivalent wavevectors together. The modes nearest Γ also stand for the longer waves that the mesh misses, so their shares, and those of the lowest frequencies, depend on the mesh.", "Tunnelling between branches is in the conductivity, and is left out of the shares of the heat and of the medians.", "The heat capacity and the diffusivity too are the vibrations' alone.", "Wavevectors q are in the reciprocal axes of the conventional cell.", "The remaining notes are on the crystal's structure and ground state.", "r²SCAN can choose the wrong magnetic order, or give one to a crystal that really has none."], "caution": "Some of these results are doubtful; see the notes after them.", "values": {"conductivity_W_per_m_K": 1.9, "conductivity_by_axis_W_per_m_K": {"a": 2.6, "b": 1.4, "c": 1.6}, "isotopically_pure_conductivity_W_per_m_K": 1.9, "conductivity_in_100_nm_grains_W_per_m_K": 1.4, "conductivity_by_axis_within_one_100_nm_grain_W_per_m_K": {"a": 1.9, "b": 1.0, "c": 1.3}, "frequency_below_which_heat_is_carried_in_100_nm_grains_cm-1": {"50%": 42, "90%": 103}, "percent_of_heat_by_the_lowest_three_branches_in_100_nm_grains": 77, "lattice_thermal_diffusivity_mm2_per_s": 1.1, "isochoric_heat_capacity_MJ_per_m3_K": 1.67, "heat_carriers": {"median_free_path_nm": 19, "median_speed_km_per_s": 1.9, "median_lifetime_ps": 8.9, "percent_of_heat_capacity_that_carries_half_the_heat": 1.2}, "frequency_below_which_heat_is_carried_cm-1": {"50%": 34, "90%": 90}, "percent_of_heat_by_frequency_cm-1": {"0 to 20": 17, "20 to 40": 40, "40 to 60": 22, "60 to 80": 8, "80 to 100": 5, "100 to 120": 3, "over 120": 5}, "percent_of_heat_by_branch": {"1": 28, "2": 26, "3": 27, "4": 6, "5": 2, "6": 2, "7 to 30": 8}, "modes_that_carry_the_most_heat": [{"branch": 3, "at": "q = (1/5, 0, 0)", "equivalent_wavevectors": 2, "frequency_cm-1": 25, "speed_km_per_s": 4.2, "lifetime_ps": 56, "percent_of_heat": 5.0}, {"branch": 3, "at": "q = (1/5, 1/13, 0)", "equivalent_wavevectors": 4, "frequency_cm-1": 29, "speed_km_per_s": 3.6, "lifetime_ps": 31, "percent_of_heat": 3.6}, {"branch": 3, "at": "q = (0, 1/13, 0)", "equivalent_wavevectors": 2, "frequency_cm-1": 20, "speed_km_per_s": 3.2, "lifetime_ps": 35, "percent_of_heat": 1.8}, {"branch": 2, "at": "q = (0, 1/13, 1/7)", "equivalent_wavevectors": 4, "frequency_cm-1": 17, "speed_km_per_s": 2.0, "lifetime_ps": 47, "percent_of_heat": 1.8}, {"branch": 3, "at": "q = (1/5, 0, −1/7)", "equivalent_wavevectors": 2, "frequency_cm-1": 31, "speed_km_per_s": 3.9, "lifetime_ps": 19, "percent_of_heat": 1.4}, {"branch": 1, "at": "q = (1/5, 1/13, −1/7)", "equivalent_wavevectors": 4, "frequency_cm-1": 16, "speed_km_per_s": 1.8, "lifetime_ps": 52, "percent_of_heat": 1.4}, {"branch": 1, "at": "q = (1/5, 0, 0)", "equivalent_wavevectors": 2, "frequency_cm-1": 7, "speed_km_per_s": 1.3, "lifetime_ps": 150, "percent_of_heat": 1.2}, {"branch": 1, "at": "q = (1/5, 1/13, 0)", "equivalent_wavevectors": 4, "frequency_cm-1": 14, "speed_km_per_s": 2.1, "lifetime_ps": 30, "percent_of_heat": 1.2}], "heat_capacity_weighted_anharmonic_linewidth_percent_of_frequency": 3.3, "cubic_forces_at_classical_thermal_displacements_percent_of_harmonic": 18, "four_phonon_percent_of_heat_carrying_phonons_scattering": 10, "tunnelling_percent_of_conductivity": 7}, "structure": {"cell": {"a": 11.486, "b": 4.349, "c": 7.682, "beta": 100.87}, "sites": [["Ba", "4i", 0.1762, 0, 0.2788], ["Co", "4i", 0.4651, 0, 0.3585], ["N", "4i", 0.3541, 0, 0.993], ["N", "4i", 0.3803, 0, 0.533], ["N", "4i", 0.4032, 0, 0.1402]], "relaxed_in": "r²SCAN", "starting_structure": "a calculated one from the Open Quantum Materials Database"}, "ground_state": {"method": "r²SCAN", "program": "dft", "energy_above_hull_meV_per_atom": 0, "magnetic_order": "antiferromagnetic"}, "notes_on_the_results": {"notes": ["The isotopes' scattering is by Tamura's formula, with each atom's density of modes from our own sum over 33,333 wavevectors, in place of phono3py's widths.", "The four-phonon rates are our own sum of the golden rule. Beside the quartic constants, their amplitude has the cubic ones in second order, which cancel much of the quartic term where stiff bonds swing.", "Resonances, which the three-phonon rates already count, are subtracted from the four-phonon ones, and a rate that then falls below zero is set to zero.", "The forces are those of the antiferromagnetic state that was calculated, at 0 K. Its spins then have less symmetry than the crystal, so the fit averages the force constants over their domains, and misses the harmonic forces by 1.7%. Heat that the spins carry is left out, and so is their scattering of phonons. That scattering would lower the lattice's part, above all where the spins are disordered. In our test at 300 K, MnF₂, MnO and MnTe, and NiO and Fe₂O₃ with a U, came out at 0.7 to 1.4 times their measured conductivities, but Cr₂O₃ at 3.4 times.", "The conductivity would be 11% higher without four-phonon scattering, and 1% lower in the relaxation-time approximation.", "Our own correction for the longest sound waves, which phono3py's mesh samples poorly, gives 11% of the conductivity.", "The grains' walls are taken to scatter every phonon. The conductivity in grains includes 0.13 W/(m K) of tunnelling, which was calculated again with the walls' scattering added to the modes' widths. The values by axis within one grain include tunnelling.", "Tunnelling isn't calculated again for the mean values without four-phonon scattering and with one isotope of each element, but is held at 0.13 W/(m K).", "By the fitted force constants, the lowest optical mode at Γ is 78 cm⁻¹, moving the atoms mostly along b, with 92% of its kinetic energy on Ba; and the lowest mode of the waves that double the cell, at q = (0, 0, 1/2), is 31 cm⁻¹, moving the atoms mostly along b, with 65% of its kinetic energy on Ba and 26% on Co. Under 40 cm⁻¹ the fit can be off by tens of cm⁻¹, and can hide a weak instability. A mode can be low because its atoms are heavy, so these shares needn't show which atom is held most loosely.", "A separate calculation of its harmonic spectrum, by frozen waves, found no imaginary mode at its own wavevectors.", "The remaining notes are on the crystal's structure and ground state.", "Without a U, the gap in r²SCAN of a compound with moments on an open d shell can be several times too narrow."]}, "run_times": {"this_property": ["Drawing of randomly displaced supercells: 2 s on 4 vCPUs (AMD EPYC).", "r²SCAN single point, 74 runs (spin-polarised): from 19 s (60 atoms, 6 k-points) to 2.0 min (100 atoms, 9 k-points) on 16 vCPUs (AMD EPYC), summing to 64 min.", "PBEsol+U single point, 4 runs (20 atoms, spin-polarised): from 13 s (18 k-points, light settings) to 20 s (32 k-points) on 4 vCPUs (AMD EPYC), summing to 65 s.", "PBEsol+U single point, 2 runs (20 atoms, spin-polarised): 18 s (120 k-points) and 23 s (128 k-points) on 16 vCPUs (AMD EPYC).", "PBEsol+U search for the lowest filling of the orbitals, 2 runs (20 atoms, 12 k-points, spin-polarised, light settings): 21 to 40 s each on 4 vCPUs (AMD EPYC).", "PBEsol+U relaxation (20 atoms, 60 k-points, spin-polarised, 8 steps): 23 s on 16 vCPUs (AMD EPYC).", "PBEsol+U single point with band energies, 3 runs (20 atoms, 120 k-points, spin-polarised): from 28 s (bands at 30 k-points) to 42 s (bands at 196 k-points) on 16 vCPUs (AMD EPYC), summing to 99 s.", "PBEsol+U DFPT permittivity and Born charges with their ground state (20 atoms, 60 k-points, further k-points of its own for the field's response, spin-polarised): 2.7 min on 16 vCPUs (AMD EPYC).", "phono3py and our own script, phonon Boltzmann transport with three-phonon scattering and randomly sampled four-phonon processes, after a fit of force constants to given forces (10 atoms, 910 three-phonon q-points): 15 min on 16 vCPUs (Intel Xeon).", "Together these used 23 vCPU-hours."]}}